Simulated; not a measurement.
{"formula": "Pd3VSe4", "space_group": "P-43m", "property": "magnetic ground state among collinear orders", "method": {"name": "r²SCAN+rVV10", "program": "dft", "known_error": "On metals of V to Ni other than oxides and halides in our tests, it told rightly whether a magnet has a net moment or is an antiferromagnet in 82 of 96, made strong magnets' net moments 14% too large on average, and gave moments to 13 of 22 that have no magnetic order. Its competing phases and elements may have used any of our builds. Put on one zero, their energies agreed within 0.13 meV per atom in nine of ten, but about one magnetic run in fifty ended in another state."}, "notes": ["The moments are spins alone, and a site's is that within a sphere whose radius is about 0.4 of its atom's shortest bond.", "The polarisation is averaged over about 0.1 eV.", "Moments that are too large can reverse the polarisation's sign, as they do in iron.", "In our tests, without rVV10, r²SCAN made most magnetic metals' net moments too large, a few by over half. A weak moment can be several times too large, and even a large one may not be real.", "Without a U, r²SCAN+rVV10 can turn an insulating sulfide or selenide with moments into a metal, as r²SCAN did GaV₄S₈ in our tests, though most such metals had no gap in HSE06 either."], "caution": "Some of these results are doubtful; see the notes after them.", "values": {"magnetic_order": "ferromagnetic", "kind_of_order_is_decided_in_this_method": true, "net_moment_μB_per_formula_unit": 1.09, "magnetisation_T": 0.066, "site_moments_μB": {"Pd": 0.13, "V": 0.36}, "spin_polarisation_at_fermi_level_percent": 29, "list_of_orders": [{"order": "parallel spins", "energy_meV_per_magnetic_atom": 0}, {"order": "no moments", "energy_meV_per_magnetic_atom": 9.0}]}, "structure": {"cell": {"a": 5.781}, "sites": [["Pd", "3c", 0, 0.5, 0.5], ["V", "1b", 0.5, 0.5, 0.5], ["Se", "4e", 0.2635, 0.2635, 0.2635]], "relaxed_in": "r²SCAN+rVV10", "starting_structure": "a calculated one from the Alexandria database"}, "ground_state": {"method": "r²SCAN+rVV10", "program": "dft", "energy_above_hull_meV_per_atom": 149}, "notes_on_the_results": {"notes": ["By their coarse meshes of k-points, the list's energies can be several meV off.", "DFT often gives a metal weak moments that the real one lacks, so this one's may not be real.", "This is the lowest state found from ten collinear starts. The list's distances and energies, per V, are from rougher runs with fewer k-points, on the structure relaxed from parallel spins. With the two compared states relaxed and with the full k-points, the best other state lies 15.6 meV per V higher."]}}